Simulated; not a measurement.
{"formula": "Pt9Ga3B4", "space_group": "P-62c", "property": "plasma frequency and Fermi velocity", "method": {"name": "r²SCAN", "program": "The DFT code and BoltzTraP2 26.3.1", "known_error": "In our tests on 28 metals, its plasma frequencies missed the measured ones by 13% in the median and were mostly too high, most of all in the magnets Fe and FeSn, at 1.7 and 2.6 times the measured."}, "notes": ["BoltzTraP2 interpolated the bands from 720 irreducible k-points. The sums over the Fermi surface are at 300 K, without spin–orbit coupling. The plasma frequency is Drude's, unscreened. All electrons are taken to have one mean free path λ, which isn't calculated. Correlations that make electrons heavier are left out."], "values": {"plasma_frequency_eV": 3.76, "rms_fermi_velocity_1e5_m_per_s": 5.14, "resistivity_times_mean_free_path_1e-16_ohm_m2": 19.7, "lowest_plasma_frequency_eV": 2.48, "highest_plasma_frequency_eV": 5.48, "resistivity_times_mean_free_path_along_best_axis_1e-16_ohm_m2": 9.95, "resistivity_times_mean_free_path_along_worst_axis_1e-16_ohm_m2": 38.9}, "structure": {"cell": {"a": 8.729, "c": 6.54}, "sites": [["Pt", "6h", 0.1852, 0.0073, 0.25], ["Pt", "12i", 0.1847, 0.7252, 0.0223], ["Ga", "6h", 0.4929, 0.0574, 0.25], ["B", "2c", "1/3", "2/3", 0.25], ["B", "6g", 0.8199, 0, 0]], "relaxed_in": "r²SCAN", "starting_structure": "a measured one from the Crystallography Open Database"}, "ground_state": {"method": "r²SCAN", "program": "dft", "energy_above_hull_meV_per_atom": 0, "magnetic_order": "none"}, "notes_on_the_results": {"notes": ["The plasma frequency is 2.48 eV in the ab plane and 5.48 along c, with a root mean square of 3.76. On their own k-mesh, these sums have 0.28 states per eV and atom at the Fermi level.", "The resistivity times λ is 38.9 × 10⁻¹⁶ Ω m² in the ab plane and 9.95 along c, with a harmonic mean of 19.7."]}, "run_times": {"this_property": ["r²SCAN single point with band energies, 10 runs (32 atoms, 150 k-points): from 45 s (bands at 24 k-points) to 3.7 min (bands at 360 k-points) on 16 vCPUs (AMD EPYC), summing to 25 min.", "BoltzTraP2, band interpolation and Boltzmann transport, 5 runs (32 atoms): from 3 s (8 bands, 24 irreducible k-points) to 10 s (9 bands, 720 irreducible k-points) on 4 vCPUs (AMD EPYC), summing to 26 s.", "Together these used 6.7 vCPU-hours."]}}